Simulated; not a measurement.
{"material": "amorphous SiO₂/largely crystalline HfO₂ with an oxide layer of 50% Tb and 50% Zr", "family": "dipole layers between amorphous silica and largely crystalline hafnia", "design": {"dopant": "Zr", "codopant": "Tb", "share": 50}, "added_cations_1e14_per_cm2": {"Tb": 3.63, "Zr": 3.63}, "method": "Learned potentials made this structure. NEP89 quenched the two films, and PET-MAD relaxed them, and then, with every mass set to 25 u, melted the middle of the stack at 5000 K, held it at 3200 K for 4.5 ps, cooled it to 1400 K in 9 ps and then to 100 K, and relaxed it. r²SCAN in our DFT code at 500 eV (PAW, Γ point, dipole correction) then relaxed it for up to 12 steps, towards 0.12 eV/Å. Atoms tagged 0 stayed where the potentials put them, and those tagged 2 moved as one body. The undoped stacks' and crystalline oxides' values were calculated beforehand in our DFT code, with the same PAW files. A threshold shift is the vacuum step of a blank, which is the same stack with a layer of HfO₂, less this stack's. The learned potential is poor for open 4f shells, so it melted Y in place of Tb, and only the DFT relaxation tells the two apart. There Tb is trivalent, with its 4f electrons held in the core, so their levels are left out of the gap.", "check_against_measurements": "This method missed its check: for six elements, differences between mean shifts were 0.32 V off, where 0.25 was allowed and predicting no change gives 0.44. That supports a large change's direction, and not its size. The other quantities are unchecked. No measured shift was compared for Tb. No measured shift was compared for Zr.", "limits": "There is no silicon channel, gate metal or fixed charge, and the layer was put at the interface by hand. The potentials have no explicit long-range electrostatics. PET-MAD's energies favour large dipoles more than r²SCAN's do, so it probably exaggerates differences between layers. The slab's free faces can set its gap. The melt's height is fixed by an assumed volume for each oxide, which the added thickness mostly repeats.", "note": "This is one small glass. Its step scatters from glass to glass by 0.6 to 1.2 V, depending on the layer, so only the mean of many is a prediction. A state's shares are as our DFT code divides it among the atoms, and another division would give other shares.", "caution": "Some of these results are doubtful; see the notes after them.", "zero_of_the_shifts": "The blank only adds HfO₂ to HfO₂, which should shift nothing, yet its vacuum step lies 0.26 ± 0.05 V from that of the stack with no layer, for an unknown cause. So the zero of these shifts is unsure by about that much, and those from the blank were mostly more negative than the measured ones.", "threshold_shift_of_all_cells_V": {"mean": -0.348, "standard_error": 0.06, "cells": 125, "mean_from_the_stack_with_no_layer": -0.085}, "r2SCAN": {"vacuum_step_hafnia_less_silica_eV": -0.208, "slab_gap_eV": 3.536, "highest_filled_state_shares": {"O": 0.93, "Si": 0.0, "Hf": 0.06, "Zr": 0.0, "Tb": 0.0}, "lowest_empty_state_shares": {"O": 0.37, "Si": 0.04, "Hf": 0.01, "Zr": 0.56, "Tb": 0.02}, "threshold_shift_V": -0.339, "largest_force_left_eV_per_angstrom": 0.106, "dopants": {"Tb": {"effective_coordination_number": 5.35, "oxygen_bond_angstrom": 2.287, "share_of_its_oxygens_on_Si": 0.62, "share_of_its_oxygens_on_Hf": 0.43}, "Zr": {"effective_coordination_number": 4.88, "oxygen_bond_angstrom": 2.066, "share_of_its_oxygens_on_Si": 0.35, "share_of_its_oxygens_on_Hf": 0.53}}, "Si_O_Si_bridges": 40, "oxygens_on_one_Si": 16, "O_O_bonds": 0}, "structure_from_the_learned_potentials": {"cell_angstrom": [10.5, 10.5, 29.0], "elements": "O O Si Si O O O O O Si O O O Si Si Si O O Si O Si O O Si O Si O Si O O O O O O O Si Si O Si O Si Si Si O O O Si Si O Si O O O O Si O O Si O O O O O O Si O O O O O Si O Hf O O O O Hf Hf Hf O O O O O Hf O Hf O Hf O O O O Hf Hf O O Hf O O O Hf Hf Hf O O O O Hf O O Hf O O Hf Hf O O O O O O O O Hf O Hf O O O O Hf O O O Hf Hf O Hf O O Hf O Zr Zr O Tb Tb O O O O Zr O O O O O O O Tb Tb O Zr O", "tags": "0101110001010011111010110011101101100000001000010100000110111011010100112212122211112121211122221212111212221122211211221221111211121221222112121111111111111111111111", "positions_angstrom": [[4.548, 9.423, 6.261], [9.851, 3.385, 9.372], [1.286, 8.733, 8.87], [0.668, 2.501, 9.762], [4.158, 6.543, 13.835], [3.359, 0.644, 10.346], [8.358, 1.677, 8.431], [8.595, 7.397, 7.725], [8.01, 4.345, 7.536], [5.549, 6.755, 9.717], [7.079, 8.586, 5.772], [0.784, 1.387, 11.0], [4.397, 6.359, 8.648], [4.321, 5.8, 7.152], [4.637, 5.757, 12.496], [5.526, 8.646, 16.392], [8.774, 7.844, 10.23], [0.799, 2.102, 18.013], [9.513, 5.307, 12.533], [0.946, 1.65, 8.413], [7.723, 7.385, 9.099], [2.76, 8.645, 8.183], [5.894, 1.348, 9.663], [4.259, 2.289, 16.494], [8.089, 6.135, 5.545], [7.242, 4.876, 6.192], [6.381, 4.458, 15.623], [4.326, 1.787, 9.755], [5.04, 6.73, 11.247], [6.336, 0.711, 5.289], [6.279, 8.174, 9.264], [3.141, 5.174, 11.981], [6.229, 2.314, 7.329], [6.182, 1.365, 13.225], [9.869, 5.563, 10.949], [0.662, 1.818, 6.803], [0.393, 9.435, 6.196], [3.767, 2.085, 8.263], [6.037, 2.273, 5.731], [2.039, 2.406, 6.227], [8.977, 3.139, 8.0], [6.831, 1.205, 8.329], [2.017, 0.208, 11.168], [0.237, 0.528, 5.896], [6.647, 10.227, 7.708], [4.456, 2.57, 5.59], [3.451, 2.866, 6.846], [9.623, 8.057, 13.109], [1.895, 8.942, 5.754], [10.181, 7.084, 10.457], [9.952, 2.892, 6.718], [6.951, 3.549, 5.22], [3.434, 4.455, 7.128], [9.718, 8.455, 5.602], [8.378, 7.651, 6.137], [5.548, 2.367, 17.57], [1.714, 3.643, 10.284], [3.227, 8.516, 6.609], [8.789, 6.618, 13.152], [8.874, 3.842, 12.853], [2.498, 10.383, 12.666], [3.613, 6.975, 6.281], [3.352, 3.611, 16.712], [6.982, 5.949, 9.501], [6.135, 9.835, 6.211], [0.445, 5.161, 13.356], [0.512, 7.299, 9.047], [0.188, 8.228, 14.346], [0.296, 9.447, 7.809], [5.799, 5.492, 6.586], [2.809, 3.636, 11.498], [1.423, 9.459, 10.294], [1.433, 0.212, 22.251], [5.268, 8.966, 21.772], [9.867, 1.317, 14.061], [0.064, 0.215, 23.724], [4.051, 7.293, 20.002], [9.27, 1.961, 23.351], [1.432, 7.212, 22.25], [9.27, 8.96, 23.354], [1.167, 3.73, 20.181], [0.982, 8.72, 17.959], [3.297, 1.763, 18.814], [8.778, 4.995, 17.716], [5.313, 7.215, 23.73], [10.118, 8.889, 16.354], [8.124, 0.211, 23.779], [5.094, 5.517, 19.662], [2.545, 1.962, 21.967], [10.101, 5.157, 19.727], [9.07, 0.083, 19.911], [6.384, 3.682, 20.038], [0.065, 7.214, 23.724], [8.124, 3.712, 23.778], [4.017, 8.96, 23.355], [6.681, 7.212, 22.256], [3.468, 0.868, 16.324], [0.017, 5.467, 21.766], [9.826, 1.596, 16.273], [7.793, 1.962, 21.967], [0.788, 0.136, 16.388], [1.253, 7.271, 20.103], [7.863, 6.902, 17.911], [1.432, 3.712, 22.25], [5.283, 8.982, 19.603], [8.124, 7.211, 23.78], [5.313, 0.214, 23.728], [7.793, 5.463, 21.966], [5.967, 9.346, 17.776], [2.063, 0.306, 18.053], [7.795, 8.961, 21.968], [5.313, 3.714, 23.73], [4.017, 5.461, 23.356], [4.813, 2.471, 14.958], [8.868, 8.707, 17.971], [4.018, 1.96, 23.356], [5.136, 2.136, 19.698], [6.537, 7.28, 19.828], [0.018, 8.966, 21.767], [5.267, 5.466, 21.772], [0.915, 5.167, 18.08], [0.064, 3.713, 23.722], [2.872, 3.712, 23.778], [3.48, 5.653, 18.217], [6.192, 5.375, 17.971], [9.958, 1.822, 19.666], [3.903, 3.858, 19.951], [6.682, 0.211, 22.256], [9.074, 3.579, 20.073], [9.462, 6.911, 16.296], [5.622, 9.65, 15.071], [2.872, 0.211, 23.778], [2.609, 7.493, 18.636], [0.017, 1.966, 21.765], [2.546, 8.962, 21.964], [1.104, 0.165, 19.905], [9.269, 5.462, 23.352], [6.681, 3.712, 22.256], [5.266, 1.967, 21.772], [2.428, 3.704, 18.605], [9.16, 6.937, 19.637], [2.872, 7.211, 23.777], [10.098, 8.885, 19.65], [2.545, 5.462, 21.965], [7.308, 3.573, 17.276], [6.566, 3.226, 14.018], [5.995, 0.316, 20.122], [7.686, 0.118, 14.188], [4.177, 0.538, 14.079], [8.612, 9.235, 12.914], [0.146, 3.395, 15.462], [5.696, 4.608, 12.805], [6.559, 7.372, 16.282], [0.242, 2.9, 13.484], [4.167, 3.024, 10.822], [3.399, 9.406, 18.825], [2.211, 2.868, 12.802], [8.794, 10.303, 15.971], [0.264, 7.732, 11.883], [1.857, 6.138, 15.623], [4.056, 7.898, 16.603], [4.599, 5.768, 16.176], [1.926, 6.82, 13.63], [7.877, 2.418, 15.454], [0.173, 5.334, 16.255], [8.704, 2.126, 17.878]]}, "structure_after_r2SCAN": {"cell_angstrom": [10.5, 10.5, 29.0], "elements": "O O Si Si O O O O O Si O O O Si Si Si O O Si O Si O O Si O Si O Si O O O O O O O Si Si O Si O Si Si Si O O O Si Si O Si O O O O Si O O Si O O O O O O Si O O O O O Si O Hf O O O O Hf Hf Hf O O O O O Hf O Hf O Hf O O O O Hf Hf O O Hf O O O Hf Hf Hf O O O O Hf O O Hf O O Hf Hf O O O O O O O O Hf O Hf O O O O Hf O O O Hf Hf O Hf O O Hf O Zr Zr O Tb Tb O O O O Zr O O O O O O O Tb Tb O Zr O", "tags": "0101110001010011111010110011101101100000001000010100000110111011010100112212122211112121211122221212111212221122211211221221111211121221222112121111111111111111111111", "positions_angstrom": [[4.548, 9.423, 6.261], [9.852, 3.396, 9.357], [1.286, 8.733, 8.87], [0.673, 2.529, 9.741], [4.142, 6.597, 13.722], [3.338, 0.708, 10.388], [8.358, 1.677, 8.431], [8.595, 7.397, 7.725], [8.01, 4.345, 7.536], [5.536, 6.821, 9.687], [7.079, 8.586, 5.772], [0.752, 1.437, 10.989], [4.397, 6.359, 8.648], [4.321, 5.8, 7.152], [4.643, 5.845, 12.387], [5.479, 8.73, 16.141], [8.753, 7.937, 10.177], [0.78, 2.199, 17.753], [9.464, 5.32, 12.407], [0.946, 1.65, 8.413], [7.7, 7.429, 9.08], [2.76, 8.645, 8.183], [5.889, 1.328, 9.655], [4.249, 2.405, 16.23], [8.089, 6.135, 5.545], [7.242, 4.876, 6.192], [6.43, 4.545, 15.39], [4.334, 1.803, 9.752], [4.997, 6.904, 11.191], [6.336, 0.711, 5.289], [6.257, 8.219, 9.176], [3.165, 5.233, 11.852], [6.229, 2.314, 7.329], [6.166, 1.475, 12.987], [9.732, 5.591, 10.808], [0.662, 1.818, 6.803], [0.393, 9.435, 6.196], [3.767, 2.085, 8.263], [6.037, 2.273, 5.731], [2.039, 2.406, 6.227], [8.977, 3.139, 8.0], [6.831, 1.205, 8.329], [1.969, 0.244, 11.157], [0.237, 0.528, 5.896], [6.647, 10.227, 7.708], [4.456, 2.57, 5.59], [3.451, 2.866, 6.846], [9.58, 8.081, 12.992], [1.895, 8.942, 5.754], [10.121, 7.103, 10.395], [9.952, 2.892, 6.718], [6.951, 3.549, 5.22], [3.434, 4.455, 7.128], [9.718, 8.455, 5.602], [8.378, 7.651, 6.137], [5.52, 2.463, 17.315], [1.732, 3.665, 10.224], [3.227, 8.516, 6.609], [8.775, 6.628, 13.071], [8.816, 3.868, 12.73], [2.405, 10.361, 12.635], [3.613, 6.975, 6.281], [3.324, 3.71, 16.454], [6.965, 6.003, 9.514], [6.135, 9.835, 6.211], [0.448, 5.17, 13.114], [0.512, 7.299, 9.047], [0.159, 8.303, 14.189], [0.296, 9.447, 7.809], [5.799, 5.492, 6.586], [2.852, 3.687, 11.423], [1.396, 9.514, 10.254], [1.413, 0.301, 21.979], [5.248, 9.055, 21.5], [9.861, 1.347, 13.822], [0.045, 0.304, 23.452], [4.027, 7.391, 19.73], [9.25, 2.05, 23.079], [1.413, 7.301, 21.978], [9.25, 9.049, 23.082], [1.131, 3.805, 19.911], [0.952, 8.801, 17.715], [3.27, 1.852, 18.551], [8.743, 5.078, 17.485], [5.293, 7.304, 23.458], [10.083, 8.971, 16.153], [8.105, 0.3, 23.508], [5.042, 5.6, 19.405], [2.525, 2.051, 21.695], [10.064, 5.241, 19.48], [9.058, 0.181, 19.66], [6.353, 3.757, 19.754], [0.046, 7.303, 23.452], [8.105, 3.801, 23.506], [3.998, 9.049, 23.083], [6.662, 7.301, 21.984], [3.456, 0.988, 16.054], [-0.002, 5.556, 21.495], [9.784, 1.666, 16.053], [7.773, 2.051, 21.696], [0.752, 0.219, 16.155], [1.229, 7.356, 19.838], [7.819, 6.992, 17.706], [1.413, 3.801, 21.978], [5.251, 9.084, 19.327], [8.104, 7.3, 23.509], [5.294, 0.302, 23.457], [7.774, 5.552, 21.695], [5.914, 9.477, 17.5], [2.044, 0.399, 17.8], [7.776, 9.05, 21.696], [5.294, 3.802, 23.458], [3.997, 5.55, 23.084], [4.824, 2.608, 14.714], [8.819, 8.798, 17.745], [3.998, 2.049, 23.085], [5.102, 2.219, 19.439], [6.51, 7.378, 19.525], [-0.001, 9.055, 21.496], [5.247, 5.555, 21.501], [0.874, 5.247, 17.833], [0.045, 3.802, 23.45], [2.853, 3.802, 23.506], [3.434, 5.735, 17.977], [6.158, 5.446, 17.727], [9.948, 1.918, 19.42], [3.869, 3.937, 19.694], [6.662, 0.3, 21.985], [9.041, 3.669, 19.829], [9.411, 6.998, 16.08], [5.594, 9.717, 14.81], [2.853, 0.3, 23.507], [2.582, 7.583, 18.372], [-0.002, 2.056, 21.493], [2.526, 9.051, 21.692], [1.085, 0.264, 19.642], [9.249, 5.55, 23.08], [6.662, 3.801, 21.984], [5.247, 2.056, 21.5], [2.394, 3.791, 18.346], [9.128, 7.022, 19.398], [2.852, 7.3, 23.505], [10.07, 8.975, 19.404], [2.525, 5.551, 21.694], [7.287, 3.652, 17.059], [6.62, 3.31, 13.792], [5.963, 0.405, 19.854], [7.637, 0.178, 13.966], [4.166, 0.651, 13.857], [8.564, 9.235, 12.726], [0.121, 3.447, 15.234], [5.747, 4.733, 12.594], [6.513, 7.457, 16.058], [0.251, 2.914, 13.292], [4.21, 3.091, 10.74], [3.369, 9.504, 18.566], [2.291, 2.878, 12.709], [8.763, 10.379, 15.749], [0.238, 7.73, 11.787], [1.76, 6.23, 15.438], [4.013, 7.983, 16.363], [4.605, 5.83, 15.96], [1.907, 6.9, 13.464], [7.867, 2.456, 15.225], [0.08, 5.397, 16.043], [8.681, 2.21, 17.649]]}, "notes_on_the_results": {"known_limit": "Where our DFT code holds a lanthanide's 4f shell in the core, it uses pslibrary's PAW files with an added f projector. That projector was set by agreement with VASP, so a repeat in VASP isn't wholly independent. "}, "run_times": ["melt and quench of 2 cells with the learned potential PET-MAD, 64 runs (166 atoms): 2,493 to 5,575 s each on 4 vCPUs (AMD EPYC, Intel Xeon).", "r²SCAN relaxation in our DFT code, 127 runs (166 atoms): 112 to 939 s each on 16 vCPUs (AMD EPYC, Intel Xeon).", "HSE06 single point in our DFT code, 4 runs (166 atoms): 434 to 899 s each on 16 vCPUs (AMD EPYC, Intel Xeon)."]}